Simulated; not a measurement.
{"formula": "Ni6Cu5Zn", "space_group": "Immm", "property": "Bader charges", "method": {"name": "r²SCAN, with Bader's analysis of the density", "program": "our DFT code", "known_error": "In our tests on over 100 crystals, our DFT code's and VASP's mean charges of an element differed by 0.01 e in the median, and by about 0.3 e at most, in perchlorates, where our DFT code's match a calculation with all the electrons."}, "notes": ["A Bader charge is not an oxidation state: in a salt it's usually smaller, and in an alloy it also counts how the atoms share the space.", "Our own script averages the atoms' charges, and gives any maximum of the density on a bond between two like atoms of a non-metal or metalloid to those atoms.", "Electrons between the atoms, as in an electride, count as an atom's unless the density has a maximum there."], "caution": "The crystal's structure or ground state is in some doubt; see the notes after the results.", "values": {"mean_charges_e": {"Ni": -0.07, "Cu": 0.02, "Zn": 0.3}, "mean_basin_volumes_Å3": {"Ni": 11.2, "Cu": 10.9, "Zn": 10.6}}, "structure": {"cell": {"a": 3.566, "b": 6.933, "c": 10.68}, "sites": [["Ni", "4g", 0, 0.2495, 0], ["Ni", "8l", 0, 0.2502, 0.3328], ["Cu", "2b", 0, 0.5, 0.5], ["Cu", "4i", 0, 0, 0.1662], ["Cu", "4j", 0.5, 0, 0.3312], ["Zn", "2c", 0.5, 0.5, 0]], "relaxed_in": "r²SCAN", "starting_structure": "a calculated one from the Alexandria database"}, "ground_state": {"method": "r²SCAN", "program": "our DFT code", "energy_above_hull_meV_per_atom": 66, "magnetic_order": "ferromagnetic", "kind_of_order_is_decided_in_this_method": false}, "notes_on_the_results": {"notes": ["The remaining notes are on the crystal's structure and ground state.", "The magnetic order is undecided, since the lowest states are too close to rank with confidence. DFT often gives a metal weak moments that the real one lacks, so this one's may not be real."]}, "run_times": {"this_property": ["Our DFT code, r²SCAN single point with Bader charges (12 atoms, 768 k-points, spin-polarised): 91 s on 16 vCPUs (Intel Xeon)."]}}